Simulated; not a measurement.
{"formula": "ZnNi9O10", "space_group": "P-1", "property": "magnetic ground state among collinear orders", "method": {"name": "r²SCAN+U (U = 2.4 eV on Ni)", "program": "dft", "known_error": "On oxides and halides with a U in our tests, it told rightly whether a magnet has a net moment or is an antiferromagnet in 158 of 184, missed measured ordered moments by 0.3 μB on average, and gave an order to 10 of 11 that really have none. Its competing phases and elements may have used one too. Put on one zero, their energies agreed within 0.13 meV per atom in nine of ten, but about one magnetic run in fifty ended in another state."}, "notes": ["The moments are spins alone, and a site's is that within a sphere whose radius is about 0.4 of its atom's shortest bond.", "A label such as Ni1 counts that element's sites, in the structure's order.", "In our tests on oxides of divalent Mn or Ni, the gap in r²SCAN with a U was mostly too narrow, by up to 1.8 eV."], "caution": "Some of these results are doubtful; see the notes after them.", "values": {"magnetic_order": "ferrimagnetic", "kind_of_order_is_decided_in_this_method": true, "net_moment_μB_per_formula_unit": 2.0, "magnetisation_T": 0.13, "site_moments_μB": {"Ni1": 1.66, "Ni2": -1.66, "Ni3": 1.66, "Ni4": 1.67, "Ni5": -1.66, "O2": 0.04, "O3": 0.04, "O4": 0.04}, "list_of_orders": [{"order": "the ground state's order (spins opposed in all of the Ni2–Ni4 pairs at 2.97 Å, none of the Ni2–Ni5 pairs at 2.97 Å, none of the Ni3–Ni3 pairs at 2.97 Å, all of the Ni4–Ni5 pairs at 4.20 Å, all of the Ni1–Ni2 pairs at 4.20 Å and all of the Ni2–Ni3 pairs at 4.20 Å)", "energy_meV_per_magnetic_atom": -95}, {"order": "spins opposed in half of the Ni2–Ni4 pairs at 2.97 Å, none of the Ni2–Ni5 pairs at 2.97 Å, none of the Ni3–Ni3 pairs at 2.97 Å, half of the Ni4–Ni5 pairs at 4.20 Å, all of the Ni1–Ni2 pairs at 4.20 Å and all of the Ni2–Ni3 pairs at 4.20 Å", "energy_meV_per_magnetic_atom": -78}, {"order": "spins opposed in all of the Ni2–Ni4 pairs at 2.97 Å, none of the Ni2–Ni5 pairs at 2.97 Å, all of the Ni3–Ni3 pairs at 2.97 Å, all of the Ni4–Ni5 pairs at 4.20 Å, all of the Ni1–Ni2 pairs at 4.20 Å and half of the Ni2–Ni3 pairs at 4.20 Å", "energy_meV_per_magnetic_atom": -74}, {"order": "parallel spins", "energy_meV_per_magnetic_atom": 0}]}, "structure": {"cell": {"a": 5.137, "b": 5.924, "c": 6.625, "alpha": 102.82, "beta": 97.42, "gamma": 106.81}, "sites": [["Zn", "1a", 0, 0, 0], ["Ni", "1c", 0, 0.5, 0], ["Ni", "2i", 0.2002, 0.4004, 0.4005], ["Ni", "2i", 0.2008, 0.8998, 0.3998], ["Ni", "2i", 0.3988, 0.3, 0.7992], ["Ni", "2i", 0.3998, 0.7996, 0.7998], ["O", "2i", 0.0995, 0.4504, 0.7002], ["O", "2i", 0.1006, 0.9493, 0.6976], ["O", "2i", 0.3017, 0.3524, 0.101], ["O", "2i", 0.3025, 0.849, 0.1009], ["O", "2i", 0.5002, 0.7497, 0.5009]], "relaxed_in": "r²SCAN+U (U = 2.4 eV on Ni)", "starting_structure": "a calculated one from the Materials Project"}, "ground_state": {"method": "r²SCAN+U", "program": "dft", "energy_above_hull_meV_per_atom": 13}, "notes_on_the_results": {"notes": ["By their coarse meshes of k-points, the list's energies can be several meV off.", "Spins are opposed in all of the Ni2–Ni4 pairs at 2.96 Å and in none of the Ni3–Ni3 pairs at 2.96 Å. The pairs that O bridges at over 140° are Ni–O–Ni at 4.19 Å (179 to 180°), all opposed.", "This is the lowest state found from 55 collinear starts. The list's distances and energies, per Ni, are from rougher runs with fewer k-points, on the structure relaxed from parallel spins. With the two compared states relaxed and with the full k-points, this state lies 96 meV per Ni below parallel spins. The list leaves out further states, from −71 up."]}}